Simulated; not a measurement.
{"formula": "MnFe2O4", "space_group": "Fd-3m", "property": "Bader charges", "method": {"name": "r²SCAN+U (U = 1.7 eV on Mn and 2.5 eV on Fe), with Bader's analysis of the density", "program": "our DFT code", "known_error": "In our tests on over 100 crystals, our DFT code's and VASP's mean charges of an element differed by 0.01 e in the median, and by about 0.3 e at most, in perchlorates, where our DFT code's match a calculation with all the electrons."}, "notes": ["A Bader charge is not an oxidation state: in a salt it's usually smaller, and in an alloy it also counts how the atoms share the space.", "Our own script averages the atoms' charges, and gives any maximum of the density on a bond between two like atoms of a non-metal or metalloid to those atoms.", "The remaining notes are on the crystal's structure and ground state.", "In our tests on oxides, the gap in r²SCAN with a U missed measured ones by 0.5 eV on average, and was about as often too wide as too narrow.", "r²SCAN+U can choose the wrong magnetic order, or give one to a crystal that really has none."], "values": {"mean_charges_e": {"Mn": 1.53, "Fe": 1.89, "O": -1.33}, "mean_basin_volumes_Å3": {"Mn": 11.6, "Fe": 7.6, "O": 12.7}}, "structure": {"origin_choice": 2, "cell": {"a": 8.532}, "sites": [["Mn", "8a", 0.125, 0.125, 0.125], ["Fe", "16d", 0.5, 0.5, 0.5], ["O", "32e", 0.2613, 0.2613, 0.2613]], "relaxed_in": "r²SCAN+U (U = 1.7 eV on Mn and 2.5 eV on Fe)", "starting_structure": "a calculated one from the Materials Project"}, "ground_state": {"method": "r²SCAN+U", "program": "our DFT code", "energy_above_hull_meV_per_atom": 0, "magnetic_order": "ferrimagnetic"}, "run_times": {"this_property": ["Our DFT code, r²SCAN+U single point with Bader charges (14 atoms, 6×6×6 k-mesh, spin-polarised): 13 s on 4 vCPUs (AMD EPYC)."]}}